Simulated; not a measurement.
{"formula": "MgCu8Zn2", "space_group": "Immm", "property": "plasma frequency and Fermi velocity", "method": {"name": "r²SCAN", "program": "The DFT code and BoltzTraP2 26.3.1", "known_error": "In our tests on 28 metals, its plasma frequencies missed the measured ones by 13% in the median and were mostly too high, most of all in the magnets Fe and FeSn, at 1.7 and 2.6 times the measured."}, "notes": ["BoltzTraP2 interpolated the bands from 4802 irreducible k-points. The sums over the Fermi surface are at 300 K, without spin–orbit coupling. The plasma frequency is Drude's, unscreened. All electrons are taken to have one mean free path λ, which isn't calculated. Correlations that make electrons heavier are left out."], "structure": {"cell": {"a": 2.71, "b": 8.32, "c": 12.439}, "sites": [["Mg", "2a", 0, 0, 0], ["Cu", "4h", 0, 0.2207, 0.5], ["Cu", "4j", 0.5, 0, 0.1885], ["Cu", "8l", 0, 0.2481, 0.1655], ["Zn", "4i", 0, 0, 0.361]], "relaxed_in": "r²SCAN", "starting_structure": "a calculated one from the Alexandria database"}, "values": {"plasma_frequency_eV": 7.26, "rms_fermi_velocity_1e5_m_per_s": 9.64, "resistivity_times_mean_free_path_1e-16_ohm_m2": 9.43, "lowest_plasma_frequency_eV": 6.92, "highest_plasma_frequency_eV": 7.77, "resistivity_times_mean_free_path_along_best_axis_1e-16_ohm_m2": 8.8, "resistivity_times_mean_free_path_along_worst_axis_1e-16_ohm_m2": 10.2}, "ground_state": {"method": "r²SCAN", "program": "dft", "energy_above_hull_meV_per_atom": 95, "magnetic_order": "none"}, "notes_on_the_results": {"notes": ["The plasma frequency is 7.77 eV along b, 7.06 along c and 6.92 along a, with a root mean square of 7.26. On their own k-mesh, these sums have 0.28 states per eV and atom at the Fermi level.", "The resistivity times λ is 8.80 × 10⁻¹⁶ Ω m² along b, 9.40 along a and 10.2 along c, with a harmonic mean of 9.43."]}, "run_times": {"this_property": ["r²SCAN single point with band energies, 16 runs (11 atoms, 375 k-points): from 13 s (bands at 102 k-points) to 48 s (bands at 801 k-points) on 16 vCPUs (Intel Xeon), summing to 7.8 min.", "BoltzTraP2, band interpolation and Boltzmann transport, 4 runs (11 atoms, 8 bands): from 10 s (102 irreducible k-points) to 26 s (1,781 irreducible k-points) on 4 vCPUs (AMD EPYC), summing to 59 s.", "BoltzTraP2, band interpolation and Boltzmann transport (11 atoms, 8 bands, 4,802 irreducible k-points): 69 s on 32 vCPUs (AMD EPYC).", "Together these used 2.7 vCPU-hours."]}}